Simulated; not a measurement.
{"fragment": "SiH3SiHSiH3", "formula": "Si3H7", "covered_by": "I*, 8 in the cell, or 5.9 a nm²", "face": "C54-TiSi₂(111)", "about": "Part of a network of reactions for the thermal atomic layer deposition of TiSi2 on itself. The slab was cut from the crystal at rev-vdW-DF2's lattice (a = 4.805, b = 8.267, c = 8.541 Å), and is 6.9 Å thick, with its lowest 42% of atoms held and Si outermost. In rev-vdW-DF2 it had the lowest surface energy of 26 endings of 9 low-index faces that aren't polar, each in its smallest cell, at chemical potentials midway between those of the film's equilibria with its two neighbouring solids. In rev-vdW-DF2's tests of this slab with Cl, CO and an adatom, a finer k-mesh than the energies' moved an energy of adsorption by up to 0.01 eV (1.1%), a wider cell (where the site was the same) by 0.006 eV (0.5%), and more held layers by 0.04 eV (3.5%), where the percentages are of those energies' mean size. The film is taken to be this form of the crystal, though it may grow in another, or be amorphous.", "method": "Plane-wave PAW DFT in our DFT code. rev-vdW-DF2 made the structures and vibrations, from starts that learned potentials proposed, and r²SCAN+rVV10, optB88-vdW and RPBE are single points on those structures. optB88-vdW is close kin to rev-vdW-DF2, so their agreement shows little. RPBE has no dispersion, so it binds large fragments too weakly, to the slab and to each other. A star marks what is adsorbed. Energies are electronic, with no zero-point energy unless they say so. PET-MAD ran with D3 dispersion. The slab is Ti24Si48, with its lowest 30 atoms held, in a cell of 1.36 nm² by 25 Å, with a dipole correction. Its k-mesh is 2×2 shifted for structures and 3×3 for energies, which are extrapolated from a Gaussian smearing of 0.2 eV. Each energy had a search for lower electronic states. rev-vdW-DF2's also tested for a magnet, and the other methods have spin only where it found one. In a bond or a structure the slab's atoms are marked (s) and the layer's (l), and z is from the slab's highest atom under the layer alone. Atoms count as bonded within 1.22 times the sum of their covalent radii plus 0.1 Å, and hollows of different stacking aren't told apart. Wavenumbers are with the slab held still, so by the reduced mass the stretch of a bond to one of its atoms is too low, by up to about half where that atom is much the lighter. The layer is held still too, so the stretch of a heavy atom's bond to one of its light atoms can be several times too low. The layer's copies are spectators, and whatever the equation names is added to them. Every structure has that same count, which stay whole on the slab but are arranged anew, and its energy is taken against the layer alone, as its own search arranged it, which needn't be the lowest way. What is added can squeeze the spectators into the rest of a small cell, which can cost more than on a wide face at this coverage. Only a metal atom that is added, bare or in a complex, may bond to spectators, and not if one of its ligands is their like. Any other bond to one counts as another species, and so as another step. Whether such a layer would form, or last at a process's temperature, isn't tested here.", "the_layer_alone_in_rev-vdW-DF2": {"copies_by_their_bonds": {"I to 1 Si and 1 Ti": 6, "I to 1 Si": 2}}, "known_errors": ["Against 9 binding energies of H, O and small molecules on Ru, Rh and Ir, derived from measurements, the mean absolute error was 0.33 eV (29% of the mean size) in rev-vdW-DF2, 0.49 (43%) in r²SCAN+rVV10, 0.33 (29%) in optB88-vdW and 0.29 (25%) in RPBE. In rev-vdW-DF2, all of them were too strong. RPBE's error is mostly that of NH₃ and two alkanes, which it binds too weakly or not at all. In rev-vdW-DF2, 7 differences between them of over 0.2 eV (0.61 on average) were 25% off, and 100% had the right sign. So rev-vdW-DF2 missed our pass mark (0.2 eV and 25%, with differences under 50% off and 85% right in sign). Trends between faces are barely tested. No measured case had a halogen, a precursor or a large ligand, or was on Mo or a compound.", "That check is of clean faces. Among spectators only two values were checked, water's binding among O on Ru and CO's barrier to burning among O on Rh (with 0.44 of a layer, against the measured 0.5), and the mean absolute error was 0.18 eV (20% of the mean size) in rev-vdW-DF2, 0.33 (37%) in r²SCAN+rVV10, 0.18 (21%) in optB88-vdW and 0.27 (30%) in RPBE. These are too few for a pass.", "A lower arrangement may exist. A fragment that is no step's reactant has seldom had such a start.", "Of 161 random states and tops on covered faces, a search twice as long from another seed found one lower by over 0.1 eV for 29 (18%), by 1.12 eV at most, and only a higher one for 25. It found one for 1 of the 2 that had none.", "In 14 random cases with no spin in the narrower cells, VASP's r²SCAN+rVV10 gave the saddles' heights over their two ends within 0.008 eV of this program's on average (1.0% of their mean size), and 0.04 eV at worst."], "search": "The learned potential PET-MAD relaxed 124 starts, and then 64 changes to the lowest. Some were set aside, as a spectator rose out of contact with the slab (23 starts); it bonded to a spectator (21 starts); two spectators came within bonding distance (9 starts); it broke up (8 starts); one of the slab's atoms left its site (4 starts). Another learned potential relaxed the lowest again. DFT relaxed 5 of the proposed structures.", "reaction": "3 SiH4(g) → SiH3SiHSiH3* + 2.5 H2(g)", "its_energy_eV": {"covered": {"rev-vdW-DF2": -0.14, "r²SCAN+rVV10": 0.05, "optB88-vdW": -0.01, "RPBE": 1.74, "range": "1.88 eV, 388% of their mean size (0.19 eV without RPBE)", "signs": "differ"}, "clean": {"rev-vdW-DF2": -0.74, "r²SCAN+rVV10": -0.67, "optB88-vdW": -0.7, "RPBE": 0.26}}, "rise_from_the_clean_face_eV": {"rev-vdW-DF2": 0.6, "r²SCAN+rVV10": 0.72, "optB88-vdW": 0.68, "RPBE": 1.48, "range": "0.88 eV, 101% of their mean size (0.12 eV without RPBE)", "signs": "agree"}, "in_rev-vdW-DF2": {"bonded": "Si to 1 Si and 1 Ti; H to 1 Ti", "bonded_on_the_clean_face": "Si to 1 Si and 1 Ti", "bonds_to_the_slab_Å": {"Si5–Si(s)": [2.34], "Si5–Ti(s)": [3.02], "H6–Ti(s)": [2.12]}, "own_bonds_Å": {"Si1–H2": 1.5, "Si1–H3": 1.5, "Si1–H4": 1.49, "Si1–Si5": 2.37, "Si5–H6": 1.57, "Si5–Si7": 2.33, "Si7–H8": 1.49, "Si7–H9": 1.48, "Si7–H10": 1.5}, "bader_charge_e": -0.01, "bader_charges_e": {"Si1": 2.03, "Si5": 0.4, "Si7": 2.05}, "work_function_eV": {"the_layer_alone": 4.99, "with_it": 4.81}, "wavenumbers_cm-1": "70 78 89 110 127 149 189 218 275 386 439 447 489 512 549 593 797 826 863 875 898 900 910 1698 2125 2136 2143 2151 2184 2210", "to_the_nearest_spectators_Å": ["H9–I(l) 2.86", "Si5–I(l) 3.62", "Si1–I(l) 3.75"], "structure_Å": "Si1 0.00 0.00 3.52; H2 -1.34 -0.50 3.97; H3 0.45 1.04 4.50; H4 0.96 -1.13 3.50; Si5 -0.56 1.18 1.54; H6 0.69 1.71 0.75; Si7 -1.44 3.03 2.65; H8 -2.40 2.60 3.71; H9 -2.08 3.98 1.70; H10 -0.25 3.65 3.30; Ti(s) 0.15 1.98 -1.28; Si(s) -1.54 0.18 -0.33; I(l) -4.43 5.60 1.49; I(l) 1.09 -1.90 0.62; I(l) 3.38 1.25 2.47"}, "notes_on_the_results": {"doubts": ["SiH3SiHSiH3*, with the layer, moves an atom of the slab by about 1.26 Å, so it doesn't simply lie on the face as that was cut."]}, "run_times": ["a search for a fragment's layers with the learned potential PET-MAD (90 atoms): 1,979 s on 16 vCPUs (AMD EPYC).", "anneals by molecular dynamics, and relaxations with a learned potential, and not DFT (80 atoms): 102 s on one shared H100.", "relaxations with a learned potential, and not DFT, 2 runs (80 to 90 atoms): 1 s each on one shared H100.", "rev-vdW-DF2 relaxation of a slab in our DFT code, 10 runs (80 to 90 atoms): 59 to 289 s each on 16 vCPUs (AMD EPYC, Intel Xeon).", "rev-vdW-DF2 single point on a slab in our DFT code, with a search for lower electronic states, 4 runs (80 to 90 atoms): 37 to 384 s each on 16 vCPUs (AMD EPYC, Intel Xeon).", "a search for a fragment's poses with the learned potential PET-MAD (82 atoms): 476 s on 16 vCPUs (AMD EPYC).", "a search for a fragment's poses among spectators with the learned potential PET-MAD (90 atoms): 560 s on 16 vCPUs (AMD EPYC).", "r²SCAN+rVV10 single point on a slab in our DFT code, with a search for lower electronic states, 2 runs (80 to 90 atoms): 123 to 173 s each on 16 vCPUs (AMD EPYC).", "optB88-vdW single point on a slab in our DFT code, with a search for lower electronic states, 2 runs (80 to 90 atoms): 45 to 118 s each on 16 vCPUs (AMD EPYC).", "RPBE single point on a slab in our DFT code, with a search for lower electronic states, 2 runs (80 to 90 atoms): 36 to 40 s each on 16 vCPUs (AMD EPYC, Intel Xeon).", "rev-vdW-DF2 force constants of an adsorbate by finite differences in our DFT code, 2 runs (90 atoms): 380 to 397 s each on 16 vCPUs (AMD EPYC)."]}